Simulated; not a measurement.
{"formula": "SrUMoO6", "space_group": "C2/c", "property": "magnetic ground state among collinear orders", "method": {"name": "r²SCAN+U (U = 1 eV on uranium and 2.7 eV on Mo)", "program": "dft", "known_error": "On oxides and halides of Ce and uranium we have tested it on only two measured magnets, which are too few to give its error."}, "notes": ["The moments are spins alone, and a site's is that within a sphere whose radius is about 0.4 of its atom's shortest bond. That holds only a third to three quarters of a 4d or 5d ion's spin.", "The values with spin–orbit coupling rest on a further run, with no atom moved and the spins started along c. All the others leave it out.", "The gap in r²SCAN+U may be too narrow, but a U on Mo or W can also open a gap in a crystal that is really a metal.", "With a U, an order of the d orbitals can distort a crystal far more than it really does."], "caution": "Some of these results are doubtful; see the notes after them.", "structure": {"cell": {"a": 5.644, "b": 9.43, "c": 10.447, "beta": 91.16}, "sites": [["Sr", "4a", 0, 0, 0], ["U", "4e", 0, 0.3334, 0.25], ["Mo", "4e", 0, 0.6766, 0.25], ["O", "8f", 0.1343, 0.4972, 0.8512], ["O", "8f", 0.1766, 0.1891, 0.8575], ["O", "8f", 0.1846, 0.1836, 0.353]], "relaxed_in": "r²SCAN+U (U = 1 eV on uranium and 2.7 eV on Mo)", "starting_structure": "a calculated one from the Alexandria database"}, "values": {"magnetic_order": "antiferromagnetic", "kind_of_order_is_decided_in_this_method": false, "net_moment_μB_per_formula_unit": 0.0, "site_moments_μB": {"U": [0.1, -0.1], "Mo": [1.01, -1.01]}, "with_spin_orbit": {"sizes_of_spin_moments_μB": {"Mo": 1.01}}, "without_it_on_the_same_k_points": {"sizes_of_spin_moments_μB": {"Mo": 1.01}}, "list_of_orders": [{"order": "the ground state's order (spins opposed in all of the Mo–Mo pairs at 5.49 Å and none at 6.05 Å)", "energy_meV_per_magnetic_atom": -0.4}, {"order": "spins opposed in all of the Mo–Mo pairs at 5.49 Å and half at 6.05 Å", "energy_meV_per_magnetic_atom": -0.3}, {"order": "spins opposed in all of the Mo–Mo pairs at 5.49 Å and all at 6.05 Å", "energy_meV_per_magnetic_atom": -0.3}, {"order": "parallel spins", "energy_meV_per_magnetic_atom": 0}]}, "ground_state": {"method": "r²SCAN+U", "program": "dft", "energy_above_hull_meV_per_atom": 133}, "notes_on_the_results": {"notes": ["By their coarse meshes of k-points, the list's energies can be several meV off.", "The lowest orders that were compared lie within 1 meV per magnetic atom of each other, so in this method the crystal would order only below about 10 K, if at all, unless other pairs of spins couple more strongly.", "The crystal's relaxation began in space group P-31c with 18 atoms in the primitive cell, and didn't keep that symmetry.", "The magnetic order is undecided, since the lowest states are too close to rank with confidence. One of them has a net moment of 2.0 μB per formula unit, and the values are for another. Spins are opposed in all of the Mo–Mo pairs at 5.49 Å and in none at 5.64 Å. The spins form alternating (1 0 −1) layers, 2.5 Å apart.", "This is the lowest state found from 11 collinear starts. The list's distances and energies, per Mo, are from rougher runs with fewer k-points, on the structure relaxed from parallel spins. With the full k-points, and relaxed only where that promised a gain, this state lies 0.4 meV per Mo below parallel spins. Relaxing this order promised next to no gain, so its structure is the one to which the parallel start relaxed. The gap depends on the order: in r²SCAN+U and on the same k-points, another state, with a net moment of 2.0 μB per formula unit, has a gap that is 0.31 eV narrower. The list leaves out further states, from +0.1 up.", "The electrons with a U may settle in several states, and this is the lowest that a search found in this cell. The orbitals with a U have less symmetry than the starting structure, and the atoms were free to follow. A run that starts from free atoms' orbitals, with high parallel spins, ends instead in a metal. That lies 26 meV per atom above the lowest state that a search of the orbitals finds, with both on a starting guess that a learned potential had relaxed and DFT hadn't.", "The ground state's band edges weren't searched for again with spin–orbit coupling, so its gap with that may be too wide."]}}